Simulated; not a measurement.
{"formula": "AgInTe2", "space_group": "I-42d", "property": "point defect", "of": {"defect": "In on Te's site"}, "method": {"name": "r²SCAN+rVV10 supercell at one k-point, searched from several starting structures in PBEsol, corrected for its size, and set against HSE06's band edges", "program": "VASP 6.6.1, with our DFT code for the band edges and the permittivity, and pydefect 0.10.1 for the correction", "known_error": "This sort of defect wasn't checked systematically, but donors' levels deeper than 0.1 eV were 0.4 eV from measured ones on average, and anion vacancies' 0.6 eV; formation energies were 0.5 eV off for Schottky and Frenkel pairs, nearly all in halides, and a like calculation of neutral oxygen vacancies was 0.8 eV off."}, "notes": ["Charges from +3 to −3 were calculated, in a supercell of 48 atoms whose images lie 12.1 Å apart. There, at one mean-value k-point, away from Γ, VASP relaxed 22 defect structures with PBEsol, and then, with r²SCAN+rVV10, the best at each charge that the defect held. A relaxation stops, often at its first step in the second functional, once it is predicted to gain under 4 meV more in the first or 8 meV in the second, and that gain is counted. One that runs out of steps may have up to 50 meV left. The size correction (after Kumagai and Oba) uses a static permittivity of 11.9 to 12.6 by axis.", "The remaining notes are on the crystal's structure and ground state.", "r²SCAN+rVV10 puts Cu's and Ag's filled d levels too high, so such a compound's gap is typically 0.6 to 1.1 eV too narrow, and can close.", "With spin–orbit coupling a gap in r²SCAN+rVV10 is usually too narrow, so it needn't be nearer the real one than the gap without."], "caution": "Some of these results are doubtful; see the notes after them.", "values": {"host_band_gap_eV": 0.99, "stable_charges": [1, 0, -1], "transition_levels": [{"charges": "+1/0", "above_valence_band_eV": 0.5, "below_conduction_band_eV": 0.49}, {"charges": "0/-1", "above_valence_band_eV": 0.8, "below_conduction_band_eV": 0.19}], "formation_energy_with_fermi_level_at_valence_band_top_eV": {"+3": 1.86, "+2": 1.77, "+1": 1.51, "0": 2.01, "-1": 2.81, "-2": 4.53}, "formation_energy_with_fermi_level_in_mid_gap_eV": 2.0, "growth_for_these_energies": {"favours_the_defect": "most", "chemical_potentials_from_elements_at_0_K_eV": {"In": -0.45, "Te": -0.42}, "in_equilibrium_with": ["elemental Ag", "solid InTe (structure by analogy)"]}, "opposite_growth": {"chemical_potentials_from_elements_at_0_K_eV": {"In": -1.18, "Te": 0.0}, "in_equilibrium_with": ["elemental Te", "solid Ag₂Te from our own calculations"], "adds_to_formation_energy_eV": 1.15}, "unpaired_electrons": {"+1": 0, "0": 1, "-1": 0}, "capture_of_a_carrier": {"charge_before": 0, "captures": "hole", "zero_phonon_line_eV": 0.5, "relaxation_energy_eV": 0.13, "mean_phonon_energy_meV": 11, "huang_rhys_factor": 12.4, "classical_barrier_to_nonradiative_capture_eV": 0.26, "emission_peak_if_radiative_eV": 0.37, "emission_width_at_300_K_eV": 0.2}}, "structure": {"cell": {"a": 6.476, "c": 12.758}, "sites": [["Ag", "4a", 0, 0, 0], ["In", "4b", 0, 0, 0.5], ["Te", "8d", 0.2457, 0.25, 0.125]], "relaxed_in": "r²SCAN+rVV10", "starting_structure": "a measured one from the Crystallography Open Database"}, "ground_state": {"method": "r²SCAN+rVV10", "program": "our DFT code", "energy_above_hull_meV_per_atom": 0, "magnetic_order": "none"}, "notes_on_the_results": {"notes": ["Aligned by the mean electrostatic potential, HSE06's valence-band top lies 0.27 eV below r²SCAN+rVV10's, and its conduction-band bottom 0.18 eV above r²SCAN+rVV10's, whose gap is 0.54 eV with the supercell's settings. These values leave out spin–orbit coupling, which narrows the ground state's gap by 0.19 eV. Unless it is said below, a deep level stays put while those edges move, so its depth changes by that edge's shift.", "At a charge of −1, it has 2 Ag at 2.76 to 2.88 Å and 2 In at 2.86 to 2.89 Å, where Te had 2 Ag at 2.77 Å and 2 In at 2.81 Å, and lies 0.8 Å off the site. At a charge of 0, with one unpaired electron and 32% of the atoms' spin on two In, it has 2 Ag at 2.80 to 2.89 Å and 2 In at 2.85 Å, where Te had 2 Ag at 2.77 Å and 2 In at 2.81 Å, and lies 0.5 Å off the site. At a charge of +1, it has 2 In at 2.85 to 2.88 Å and 2 Ag at 2.92 Å, where Te had 2 Ag at 2.77 Å and 2 In at 2.81 Å, and lies 0.3 Å off the site.", "At a charge of +3 it or the atoms near it can rearrange, but the best such structure that was found misses being stable by 0.35 eV where it comes nearest: it has 2 Ag at 2.82 to 2.86 Å, 1 In at 3.27 Å and 1 Te at 3.39 Å, where Te had 2 Ag at 2.77 Å and 2 In at 2.81 Å, and lies 1.3 Å off the site, and one In atom has moved 0.8 Å away from the defect's site.", "At a charge of 0 the defect can capture a hole from the valence-band top, which frees 0.50 eV. The atoms then move, by 3.9 amu^½ Å in mass-weighted distance, and give 0.13 eV to phonons, so the emission peaks at 0.37 eV. Of that relaxation, 0.02 eV is the correction for the cell's size, mostly for the ions' polarisation beyond it. The motion and its forces are only those within the cell. By the forces that set off that motion, the phonons' mean energy is 11 meV, and so the Huang–Rhys factor is 12. That makes the band 0.09 eV wide at half its height in the cold, and 0.20 eV at 300 K. The two states' parabolas cross 0.26 eV up, which is the classical barrier to capture without light. Any error in HSE06's gap passes into these energies. Stiff modes rule the phonons' mean energy, so the Huang–Rhys factor is a lower bound. In our tests in GaN, this method's emission peaks were 0.15 to 0.9 eV too low.", "With the Fermi level at the valence-band top, the formation energy is 6.53 eV at a charge of −3. By these runs that charge is never stable, and in a larger cell the defect may not keep it.", "At a charge of −2, where it isn't stable, the last carriers may be the band's own, which only so small a cell holds near the defect. Only the nearest neighbours are listed, so longer bonds may be left out."]}, "run_times": {"this_property": ["Our DFT code, r²SCAN single point, 2 runs (8 atoms): 7 s (32 k-points) and 9 s (147 k-points) on 4 vCPUs (Intel Xeon 6975P-C).", "Our DFT code, r²SCAN single point with band energies, 3 runs (8 atoms): from 8 s (5×5×5 k-mesh, bands at 3 k-points) to 17 s (5×5×5 k-mesh, bands at 61 k-points) on 4 vCPUs, summing to 37 s.", "Our DFT code, HSE06 single point, 2 runs (8 atoms, 75 k-points): 43 to 45 s each on 16 vCPUs (AMD EPYC).", "Our DFT code, r²SCAN DFPT Γ-point phonons, permittivity and Born charges with their ground state (8 atoms, 147 k-points, 147-point k-mesh for the density and further k-points of its own for the field's response): 68 s on 16 vCPUs (AMD EPYC).", "pydefect, finite-size charge corrections, 30 runs: 2 to 4 s each on 4 vCPUs, summing to 78 s.", "Its runs, timed or not, include those on the perfect crystal, and any on an element, but not those behind its hull of competing phases."]}}